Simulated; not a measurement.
{"formula": "CdGeAs2", "space_group": "I-42d", "property": "the elastic constants, and the bulk, shear and Young's moduli", "method": {"name": "small strains, starting from the crystal as relaxed in vdW-DF3-opt2", "program": "VASP 6.6.1", "run_in": "vdW-DF3-opt2", "as_run": ["VASP strained the relaxed crystal, in vdW-DF3-opt2."], "in_general": "The cell is strained slightly along each independent direction, its atoms are relaxed, and the elastic constants are read from the stresses, in the ground state's own method and magnetic order. The moduli are Hill's means for a dense polycrystal at 0 K. They say how a perfect crystal gives at first, and nothing of when it yields or breaks. Our DFT code, VASP or ABINIT gives the forces and stresses, and our own scripts fit the constants to them. Outside our DFT code they also relax the atoms, and they correct VASP's stress for its cutoff."}, "notes": ["VASP strained the relaxed crystal, in vdW-DF3-opt2."], "structure": {"cell": {"a": 6.002, "c": 11.37}, "sites": [["Cd", "4a", 0, 0, 0], ["Ge", "4b", 0, 0, 0.5], ["As", "8d", 0.2756, 0.25, 0.125]], "relaxed_in": "vdW-DF3-opt2", "starting_structure": "a calculated one from the Materials Project"}, "values": {"bulk_modulus_in_GPa": 56, "shear_modulus_in_GPa": 27, "Young's_modulus_in_GPa": 70}, "notes_on_the_results": {"notes": ["Elastic constants in GPa (atoms relaxed under strains of about 1%, x along a and y in the plane of a and b): C₁₁ = 82.6, C₁₂ = 43.1, C₁₃ = 44.7, C₃₃ = 73.2, C₄₄ = 37.1, C₆₆ = 35.7.", "A polycrystal, by Hill's mean: bulk modulus 55.9 GPa, shear modulus 27.2 GPa, Young's modulus 70.2 GPa, Poisson's ratio 0.29."]}, "run_times": {"this_calculation": ["The learned potential PET-OMat, finite-difference Hessian to precondition DFT's relaxation, 4 runs (8 atoms): 12 s each on 4 vCPUs (AMD EPYC), summing to 48 s.", "VASP, vdW-DF3-opt2 relaxation in a fixed cell for the elastic constants, 4 runs (8 atoms, 11×11×11 k-mesh): from 7.6 min (2 steps) to 27 min (3 steps) on 16 vCPUs, summing to 67 min.", "Together these used 18 vCPU-hours."]}}